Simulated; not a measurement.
{"formula": "Sc4SnSbTe2", "space_group": "P2/m", "property": "relaxed structure and formation energy", "method": {"name": "r²SCAN+rVV10", "program": "dft"}, "notes": ["A learned potential took the relaxation's first steps, and DFT finished it. No distortion of lower symmetry was looked for, except any that an order of spins or orbitals brings, so the crystal may be unstable against one.", "The values with spin–orbit coupling rest on a further run, with no atom moved. All the others leave it out.", "The hull is built from a list of measured and predicted phases of these elements, in the same method. Most of those were relaxed by a learned potential and then loosely by DFT, which in a few left the potential's cell as it was.", "In our tests the cohesive energies of 22 transition metals missed by 0.4 eV per atom on average, and a compound carries its elements' errors in proportion.", "The states at the Fermi level are averaged over about 0.1 eV.", "A label such as Sc1 counts that element's sites, in the structure's order.", "Our list of phases has no other structure of this formula, so none was compared."], "values": {"formation_energy_eV_per_atom": -1.156, "energy_above_hull_meV_per_atom": 24, "cohesive_energy_eV_per_atom": 4.67, "band_gap_eV": 0.0, "states_at_fermi_level_per_eV_per_atom": 0.3, "unenhanced_sommerfeld_coefficient_mJ_per_K2_per_mol_of_atoms": 0.7, "density_g_per_cm3": 5.54, "volume_Å3_per_atom": 25.31, "magnetic_order": "none", "formation_energy_with_spin_orbit_eV_per_atom": -1.153, "band_gap_with_spin_orbit_eV": 0.0, "states_at_fermi_level_with_spin_orbit_per_eV_per_atom": 0.3, "dimensions_of_bonding": 3, "is_polar": false, "nearest_neighbours_Å": {"Sc–Sn": 2.87, "Sc–Sb": 2.89, "Sc–Te": 2.97}, "neighbours": {"Sc1": "1 Sn at 2.87 Å, 2 Sb at 2.89 Å and 3 Te (2 at 2.98 and 1 at 3.00 Å)", "Sc2": "2 Sn at 2.88 Å, 1 Sb at 2.90 Å and 3 Te (1 at 2.97 and 2 at 3.00 Å)", "Sn": "6 Sc (2 at 2.87 and 4 at 2.88 Å) [octahedron]", "Sb": "6 Sc (4 at 2.89 and 2 at 2.90 Å) [octahedron]", "Te1": "6 Sc (2 at 2.97 and 4 at 2.98 Å) [TeSc₆ octahedron]", "Te2": "6 Sc at 3.00 Å [TeSc₆ octahedron]"}, "lowest_mixture_of_other_formulas": [{"formula": "Sc2SbTe", "space_group": "P6_3/mmc", "share_of_atoms": 0.5, "formation_energy_eV_per_atom": -1.286, "structure_is_by_analogy": true}, {"formula": "Sc6Sn5", "space_group": "Ibam", "share_of_atoms": 0.229, "formation_energy_eV_per_atom": -0.765, "structure_is_from": "the Materials Project"}, {"formula": "Sc5Te6", "space_group": "P-3m1", "share_of_atoms": 0.229, "formation_energy_eV_per_atom": -1.443, "structure_is_by_analogy": true}, {"formula": "ScSn", "space_group": "I4_1/amd", "share_of_atoms": 0.042, "formation_energy_eV_per_atom": -0.739, "structure_is_by_analogy": true}], "energy_above_that_mixture_meV_per_atom": 24}, "structure": {"cell": {"a": 7.183, "b": 4.14, "c": 7.214, "beta": 109.28}, "sites": [["Sc", "2m", 0.2514, 0, 0.7631], ["Sc", "2n", 0.2433, 0.5, 0.2371], ["Sn", "1a", 0, 0, 0], ["Sb", "1e", 0.5, 0.5, 0], ["Te", "1f", 0, 0.5, 0.5], ["Te", "1g", 0.5, 0, 0.5]], "relaxed_in": "r²SCAN+rVV10", "before_relaxation": {"source": "a calculated one from the Alexandria database", "space_group": "P2/m", "cell": {"a": 7.207, "b": 4.168, "c": 7.235, "beta": 109.38}, "sites": [["Sc", "2m", 0.2515, 0, 0.7618], ["Sc", "2n", 0.2442, 0.5, 0.2387], ["Sn", "1a", 0, 0, 0], ["Sb", "1e", 0.5, 0.5, 0], ["Te", "1f", 0, 0.5, 0.5], ["Te", "1g", 0.5, 0, 0.5]]}}, "notes_on_the_results": {"notes": ["Through its 3 Te, each Sc shares edges with 3 Sc, and corners with 9 Sc (Sc–Te–Sc 87 to 180°). That count leaves out Sn and Sb.", "The formation energy is relative to hcp Sc (ferromagnetic in r²SCAN+rVV10, unlike the real metal; the moments lower that metal by about 40 meV per Sc atom), grey Sn, rhombohedral Sb and trigonal Te.", "No lower state came from starting with parallel spins."], "on_the_method": {"known_error": "On compounds with a large volume per atom in our tests, it missed measured formation enthalpies by 0.06 eV per atom and volumes by 1.7% on average. Its competing phases and elements may have used any of our builds. Put on one zero, their energies agreed within 0.13 meV per atom in nine of ten, but about one magnetic run in fifty ended in another state."}}, "run_times": {"relaxation_and_ground_state": ["The learned potential PET-MAD, first guess at the structure, which DFT may not use (8 atoms): 9 s on 4 vCPUs (Intel Xeon).", "r²SCAN+rVV10 single point, 2 runs (8 atoms): 7 s (144 k-points, light settings) and 9 s (48 k-points, spin-polarised) on 4 vCPUs (AMD EPYC).", "r²SCAN+rVV10 single point, 3 runs (8 atoms): from 7 s (144 k-points, spin-polarised, light settings) to 13 s (420 k-points) on 16 vCPUs (AMD EPYC), summing to 27 s.", "r²SCAN+rVV10 relaxation (8 atoms, 200 k-points, 5 steps): 9 s on 16 vCPUs (AMD EPYC).", "r²SCAN+rVV10 single point with band energies (8 atoms, 240 k-points, bands at 324 k-points): 12 s on 16 vCPUs (AMD EPYC).", "r²SCAN+rVV10 single point with density of states (8 atoms, 96 k-points, 768-point k-mesh for the density of states): 7 s on 16 vCPUs (AMD EPYC).", "r²SCAN+rVV10+SOC single point with density of states (8 atoms, 96 k-points, 768-point k-mesh for the density of states): 33 s on 16 vCPUs (AMD EPYC).", "Together these used 25 vCPU-minutes."]}}